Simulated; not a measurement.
{"formula": "CoGaRhO4", "space_group": "P4_122", "property": "Bader charges", "method": {"name": "r²SCAN+U (U = 2.3 eV on Co), with Bader's analysis of the density", "program": "our DFT code", "known_error": "In our tests on over 100 crystals, our DFT code's and VASP's mean charges of an element differed by 0.01 e in the median, and by about 0.3 e at most, in perchlorates, where our DFT code's match a calculation with all the electrons."}, "notes": ["Sites are numbered by element in the order of the structure's list, and are given only where an element's atoms differ by 0.05 e or more.", "A Bader charge is not an oxidation state: in a salt it's usually smaller, and in an alloy it also counts how the atoms share the space.", "Our own script averages the atoms' charges, and gives any maximum of the density on a bond between two like atoms of a non-metal or metalloid to those atoms.", "The remaining notes are on the crystal's structure and ground state.", "In our tests on oxides, the gap in r²SCAN with a U missed measured ones by 0.5 eV on average, and was about as often too wide as too narrow.", "r²SCAN+U can choose the wrong magnetic order, or give one to a crystal that really has none."], "values": {"mean_charges_e": {"Co": 1.38, "Ga": 1.98, "Rh": 1.34, "O": -1.17}, "charges_of_unlike_sites_e": {"O1": -1.23, "O2": -1.12}, "mean_basin_volumes_Å3": {"Co": 11.5, "Ga": 6.9, "Rh": 11.7, "O": 11.3}}, "structure": {"cell": {"a": 5.971, "c": 8.431}, "sites": [["Co", "4c", 0.2536, 0.2536, 0.375], ["Ga", "4a", 0, 0.2431, 0], ["Rh", "4b", 0.5, 0.2429, 0], ["O", "8d", 0.0161, 0.2428, 0.7636], ["O", "8d", 0.2432, 0.4702, 0.9917]], "relaxed_in": "r²SCAN+U (U = 2.3 eV on Co)", "starting_structure": "a calculated one from the Open Quantum Materials Database"}, "ground_state": {"method": "r²SCAN+U", "program": "our DFT code", "energy_above_hull_meV_per_atom": 0, "magnetic_order": "antiferromagnetic"}, "run_times": {"this_property": ["Our DFT code, r²SCAN+U single point with Bader charges (28 atoms, 150 k-points, spin-polarised): 87 s on 16 vCPUs (AMD EPYC)."]}}